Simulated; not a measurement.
{"formula": "Ca2ZnZrS5", "space_group": "Cmc2_1", "property": "elastic stiffness", "method": {"name": "r²SCAN, from the stresses under strains of about 1% with the atoms relaxed, at 0 K", "program": "dft", "known_error": "In our tests of r²SCAN on semiconductors and insulators without moments, the bulk modulus was typically 6% from the measured one (167 crystals), and the shear modulus 4%, mostly too high (57)."}, "notes": ["The constants are the independent ones, in Voigt's notation, with x along a and y in the plane of a and b.", "The first three moduli are a polycrystal's, as Hill's means of Reuss's and Voigt's bounds, and they give the sound speeds and the Debye temperature. The hydrostatic bulk modulus is a single crystal's, in the limit of zero pressure. The minimum conductivity is Cahill's estimate of what vibrations alone would carry in the same solid fully disordered, at high temperature, and isn't the crystal's.", "An elastically stable crystal can still have unstable vibrations.", "The remaining notes are on the crystal's structure and ground state.", "The gap in r²SCAN is typically 20 to 30% too narrow, by our tests."], "values": {"bulk_modulus_GPa": 43.9, "shear_modulus_GPa": 28.9, "young_modulus_GPa": 71.1, "poisson_ratio": 0.23, "elastically_stable": true, "elastic_constants_GPa": {"C11": 130, "C12": 26.0, "C13": 19.3, "C22": 99.5, "C23": 31.1, "C33": 47.5, "C44": 23.2, "C55": 31.7, "C66": 32.3}, "density_g_per_cm3": 3.41, "hydrostatic_bulk_modulus_GPa": 40.1, "bulk_modulus_bounds_GPa": [40.1, 47.8], "shear_modulus_bounds_GPa": [26.9, 30.8], "universal_anisotropy_index": 0.92, "bulk_over_shear_modulus": 1.52, "young_moduli_along_x_y_z_GPa": [120, 77.7, 36.8], "linear_compressibilities_along_x_y_z_per_TPa": [4.45, 3.61, 16.9], "longitudinal_sound_speed_km_per_s": 4.92, "transverse_sound_speed_km_per_s": 2.91, "mean_sound_speed_km_per_s": 3.22, "debye_temperature_K": 345, "minimum_lattice_thermal_conductivity_W_per_m_K": 0.77}, "structure": {"cell": {"a": 3.806, "b": 16.546, "c": 12.283}, "sites": [["Ca", "4a", 0, 0.095, 0], ["Ca", "4a", 0, 0.1248, 0.3507], ["Zn", "4a", 0, 0.4417, 0.2229], ["Zr", "4a", 0, 0.2161, 0.639], ["S", "4a", 0, 0.0597, 0.615], ["S", "4a", 0, 0.2769, 0.9939], ["S", "4a", 0, 0.2973, 0.2792], ["S", "4a", 0, 0.3661, 0.6639], ["S", "4a", 0, 0.4998, 0.3887]], "relaxed_in": "r²SCAN", "starting_structure": "a calculated one from the Alexandria database"}, "ground_state": {"method": "r²SCAN", "program": "dft", "energy_above_hull_meV_per_atom": 60, "magnetic_order": "none"}, "run_times": {"this_property": ["r²SCAN relaxation in a fixed cell for the elastic constants, 7 runs (18 atoms, 81 k-points): from 18 s (3 steps) to 40 s (7 steps) on 16 vCPUs (AMD EPYC), summing to 4.0 min."]}}